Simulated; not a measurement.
{"formula": "Pd8Bi2Se", "space_group": "Immm", "property": "plasma frequency and Fermi velocity", "method": {"name": "r²SCAN", "program": "The DFT code and BoltzTraP2 26.3.1", "known_error": "In our tests on 28 metals, its plasma frequencies missed the measured ones by 13% in the median and were mostly too high, most of all in the magnets Fe and FeSn, at 1.7 and 2.6 times the measured."}, "notes": ["BoltzTraP2 interpolated the bands from 454 irreducible k-points. The sums over the Fermi surface are at 300 K, without spin–orbit coupling. The plasma frequency is Drude's, unscreened. All electrons are taken to have one mean free path λ, which isn't calculated. Correlations that make electrons heavier are left out."], "structure": {"cell": {"a": 4.615, "b": 6.094, "c": 13.726}, "sites": [["Pd", "4g", 0, 0.2329, 0], ["Pd", "4i", 0, 0, 0.1889], ["Pd", "8l", 0, 0.244, 0.3634], ["Bi", "4j", 0.5, 0, 0.3241], ["Se", "2b", 0, 0.5, 0.5]], "relaxed_in": "r²SCAN", "starting_structure": "a calculated one from the Alexandria database"}, "values": {"plasma_frequency_eV": 3.6, "rms_fermi_velocity_1e5_m_per_s": 4.09, "resistivity_times_mean_free_path_1e-16_ohm_m2": 16.9, "lowest_plasma_frequency_eV": 2.53, "highest_plasma_frequency_eV": 4.2, "resistivity_times_mean_free_path_along_best_axis_1e-16_ohm_m2": 13.4, "resistivity_times_mean_free_path_along_worst_axis_1e-16_ohm_m2": 34.1}, "ground_state": {"method": "r²SCAN", "program": "dft", "energy_above_hull_meV_per_atom": 64, "magnetic_order": "none"}, "notes_on_the_results": {"notes": ["The plasma frequency is 4.20 eV along a, 3.86 along b and 2.53 along c, with a root mean square of 3.60. On their own k-mesh, these sums have 0.52 states per eV and atom at the Fermi level.", "The resistivity times λ is 13.4 × 10⁻¹⁶ Ω m² along b, 13.6 along a and 34.1 along c, with a harmonic mean of 16.9."]}, "run_times": {"this_property": ["r²SCAN single point with band energies, 5 runs (11 atoms, 240 k-points): from 8 s (bands at 77 k-points) to 39 s (bands at 320 k-points) on 16 vCPUs (Intel Xeon), summing to 2.2 min.", "BoltzTraP2, band interpolation and Boltzmann transport, 3 runs (11 atoms, 6 bands): from 5 s (77 irreducible k-points) to 7 s (192 irreducible k-points) on 4 vCPUs (Intel Xeon), summing to 17 s.", "Together these used 37 vCPU-minutes."]}}